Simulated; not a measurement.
{"material": "amorphous Ge₃₇Ga₆Te₅₇", "nominal_atomic_percent": {"Ga": 6.0, "Ge": 37.0, "Te": 57.0}, "how_its_cells_were_made": "A learned potential (a NEP) cooled 6 melts of about 100 atoms (starting temperature 1200 K) at 0.7 to 2.1 K/ps, under 0.3 GPa, and another, PET-MAD, annealed them. VASP, in r²SCAN+rVV10 without spin, then relaxed each glass's atoms and volume at 0 K. The melts were cooled under a load, which was chosen to bring six trial glasses near their measured densities. So fast a quench leaves more disorder than a real glass has, and the composition may really crystallise or unmix.", "remarks": ["Some of these results are doubtful; see the notes after them."], "cell": "Number 1 of 5. One cell's values scatter about the glass's.", "atoms_in_the_cell": {"Ga": 6, "Ge": 37, "Te": 57}, "structure": {"method": "A learned potential's quench, last relaxed in r²SCAN+rVV10 by our DFT code.", "cubic_cell_side_angstrom": 14.739, "positions_angstrom": {"Ga": [[2.01, 6.37, 1.02], [2.0, 7.03, 7.87], [11.37, 7.48, 13.24], [3.07, 2.54, 11.44], [7.52, 8.0, 12.01], [6.84, 9.17, 3.9]], "Ge": [[13.02, 1.48, 0.23], [13.72, 13.08, 2.56], [5.8, 1.99, 13.55], [1.73, 10.23, 10.18], [11.29, 14.72, 13.89], [12.46, 10.96, 14.65], [14.06, 1.48, 4.27], [11.58, 1.48, 10.02], [6.92, 14.04, 5.76], [14.03, 3.72, 0.87], [1.5, 4.58, 4.15], [10.7, 6.72, 4.97], [4.5, 9.73, 1.07], [9.15, 4.74, 11.17], [10.49, 3.65, 2.57], [8.33, 13.56, 7.89], [11.89, 0.93, 6.1], [14.27, 12.96, 6.5], [1.33, 1.83, 7.76], [9.91, 10.65, 12.78], [6.79, 9.47, 0.27], [6.95, 2.28, 3.58], [1.62, 10.84, 14.26], [13.63, 7.55, 10.17], [6.56, 1.54, 11.0], [12.87, 4.95, 11.34], [3.03, 13.45, 10.12], [3.82, 0.74, 4.8], [13.38, 9.16, 6.77], [5.22, 5.3, 9.88], [6.05, 13.57, 2.16], [9.48, 9.65, 6.85], [7.77, 5.49, 5.86], [0.45, 11.4, 12.01], [2.09, 10.61, 7.68], [12.79, 10.82, 12.16], [9.15, 1.23, 14.21]], "Te": [[9.85, 11.52, 8.68], [13.77, 2.41, 11.75], [7.37, 7.0, 14.42], [0.99, 3.49, 10.01], [9.23, 2.08, 11.72], [10.94, 12.83, 0.94], [3.76, 8.74, 7.04], [11.81, 13.13, 5.31], [4.75, 1.26, 2.25], [1.16, 2.58, 2.44], [8.35, 3.25, 0.99], [0.15, 14.46, 0.47], [0.53, 10.5, 5.52], [14.22, 6.68, 6.99], [13.65, 0.64, 8.22], [7.18, 13.74, 10.22], [3.43, 4.78, 7.94], [14.58, 10.55, 1.53], [11.64, 1.27, 2.52], [1.66, 7.61, 10.45], [0.68, 6.91, 3.21], [4.26, 8.92, 3.48], [11.41, 9.54, 4.96], [6.0, 7.77, 9.89], [8.25, 6.9, 3.58], [6.01, 1.71, 6.23], [7.1, 10.63, 12.72], [11.13, 4.93, 13.41], [4.11, 4.83, 4.34], [7.16, 14.33, 14.09], [14.71, 3.61, 6.07], [4.14, 11.16, 10.81], [10.58, 9.1, 0.37], [0.73, 13.84, 11.29], [2.87, 8.44, 14.18], [2.8, 13.11, 7.55], [9.72, 3.7, 5.14], [4.12, 1.05, 9.53], [0.94, 13.95, 4.34], [4.32, 4.73, 12.22], [9.64, 1.08, 7.8], [4.16, 4.95, 1.56], [4.79, 12.87, 4.67], [11.12, 4.33, 9.32], [13.81, 8.31, 12.86], [8.31, 14.57, 3.51], [11.54, 13.67, 11.58], [13.03, 10.17, 9.13], [12.55, 5.32, 2.4], [0.74, 4.97, 13.91], [10.01, 8.39, 11.13], [7.11, 3.6, 9.21], [7.14, 10.41, 6.16], [3.31, 1.06, 13.52], [7.93, 10.8, 2.18], [9.64, 7.03, 7.51], [3.69, 12.16, 0.53]]}}, "density": {"method": "The volume that VASP's r²SCAN+rVV10 gave after the learned potential's quench.", "known_error": "It was about 4% under the measured density in 32 chalcogenide glasses and films.", "g_per_cm3": 5.38}, "thermal_conductivity": {"method": "Calculated by the harmonic theory of Allen and Feldman, in r²SCAN+rVV10 without spin, by our plane-wave PAW DFT code. That relaxed the cell's atoms again at its volume, to 0.003 eV/Å, and found its force constants by perturbation theory, at 420 eV and Γ. They were interpolated to 4×4×4 wavevectors. The long-ranged forces of the Born charges are left out in this cell, where the filled and empty levels at that k-point, which may be a defect's, lie within 0.5 eV, and the levels there are smeared by 0.05 eV. A mode's diffusivity sums its couplings to the others by the heat flux, and we gave that sum's delta function a Gaussian's standard deviation of 0.32 meV, which is four spacings of the lower half of the modes. The modes have Bose–Einstein statistics, and the structure is frozen at every temperature. Anharmonicity, the long free paths of sound waves, any electrons' heat and a film's interfaces are left out.", "known_error": "It usually reads low, and it failed its check on changes. For about 35 chalcogenide glasses and films at room temperature, it gave a median of about 0.75 of the measured value, and 0.6 to 1.15 for eight in ten. Most bulk selenides read about 0.7, as did Ge₂Sb₂Te₅, the best-measured film, while one laboratory's films and two Te-rich glasses mostly read high. It followed the changes among bulk Ge–Ga–Se glasses, but among like tellurides it did worse than assuming none. Other temperatures are unchecked, and many such glasses soften or crystallise below 600 K.", "at_300_k_w_per_m_k": 0.14, "along_x_y_and_z_at_300_k_w_per_m_k": [0.154, 0.144, 0.124], "by_temperature_w_per_m_k": {"100 K": 0.13, "150 K": 0.136, "200 K": 0.139, "250 K": 0.14, "300 K": 0.14, "400 K": 0.141, "500 K": 0.141, "600 K": 0.142}}, "notes_on_the_results": {"remarks": ["1 of the 6 melts showed Bragg peaks at first, and ended amorphous only when cooled again, faster.", "1 of the 6 melts ended with crystallites or stacked layers, and is left out."]}, "run_times": ["r²SCAN+rVV10 relaxation, perturbation theory and Allen–Feldman sums in our DFT code (100 atoms): 4,063 s on 16 vCPUs (AMD EPYC)."]}